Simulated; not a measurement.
{"title": "CH₃F breaking its C–F bond, on bare amorphous InGaZnO₄", "sort": "an etchant's dissociation", "process": "chemical etching, by neutral molecules or atoms in a vacuum, with no ions, light or solvent", "equation": "the surface + CH₃F(g) → CH₃ (on 1 O) + F (on 2 Zn)", "notation": "A star marks an atom that is bound to the rest of the solid, a dot a dangling bond, and (g) one molecule or atom in the gas.", "surface": "bare amorphous InGaZnO₄.", "molecules": ["CH₃F, fluoromethane"], "series": [{"series": "A molecule breaks one of its bonds on a bare surface (the surface: bare amorphous InGaZnO₄)", "what_changes": "the etchant", "here": "CH₃F"}, {"series": "A molecule breaks one of its bonds on a bare surface (the etchant: CH₃F)", "what_changes": "the surface and its site", "here": "bare amorphous InGaZnO₄"}], "method": {"slab": "The slab was cut from a glass that the learned potential PET-MAD-S 1.6 quenched from the melt, and that r²SCAN+rVV10 relaxed to zero stress. Its lower part is held, and carries three split water molecules. That potential placed the water, and annealed the slab, and r²SCAN+rVV10 then chose among several forms. For this record DFT relaxed all but the 49 held atoms of the slab's 93 (Ga₁₂In₁₂Zn₁₂H₆O₅₁), in a periodic cell of 10.83 by 10.76 Å at 88° (1.16 nm²) that is 27.5 Å high.", "dft": "Plane-wave PAW DFT, with a cutoff of 570 eV (around which the plane waves fade out), the Γ point alone, Gaussian smearing of 0.01 eV and a dipole correction. Each gas is one molecule in a box, at the same cutoff. Structures were converged on r²SCAN+rVV10's own forces, to 0.03 eV/Å unless a doubt says otherwise, by our optimiser, in which a learned potential only chooses the next point. Each energy is then a single point with a search for lower electronic states, magnetic ones included. The values in HSE06-D3(BJ), rev-vdW-DF2, RPBE and ωB97M-V are such single points on r²SCAN+rVV10's structures, and not those methods' own minima or saddles. RPBE has no dispersion term, so can put a state that dispersion binds, as it does a large adsorbed molecule, far too high.", "search": "Paths were searched with the potential PET-MAD (PET-MAD-S 1.6, learned from r²SCAN without spin), with D3(BJ) added. From 16 choices of reacting atoms it relaxed 127 poses with the bonds half made, tried to climb from 20 of them to saddles, and drove the bonds from 10 other starts, and found 29 paths, repeats included. The choices were of these sorts: with F drawn to In and C to O; with F drawn to Ga and C to O; with F drawn to Zn and C to O. 8 of the lowest paths were then tried in DFT. Each saddle has a negative curvature in DFT, and was followed down on both sides. A lower path, or another reaction altogether, may exist. Any barrier between the gas and the path's start wasn't searched for in DFT. Beside those counts, a second search from 40 new starts, with another learned potential, offered DFT two further paths. The lowest product was sought from poses of the whole gas, and then by 634 relaxations in another learned potential, with the fragments set down at random sites or as in like cases' products. DFT relaxed 11 of the forms that those searches gave. The times that are listed leave out those searches' runs on the potentials. ", "zero_point_terms": "They are harmonic, from the vibrations of 13 atoms at and around the reacting bonds, with all the others held.", "warnings": "The optimiser's points go through the program's interface for dynamics, which can warn of a trajectory's energy whenever the search jumps to an unrelated structure. A real change of electronic state at a given structure shows against its single point, and is then listed as a doubt."}, "known_errors": ["This sort of step hasn't been checked against measurements. Where 17 saddles from the same search were set against experiments, mostly for small molecules on silicon and metals, r²SCAN+rVV10's energy from the gas was off by 0.38 eV on average (70% of their mean size), and too low in 16.", "In a random 44 steps with a whole barrier, a harder search from another seed moved that by a mean 0.04 eV (3%), and lowered no highest saddle by over 0.05 eV, but in two it found only a barrier 0.3 or 0.5 eV (5 or 48%) higher. Of eight with a partial or stray path, it lowered one by 1.05 eV (75% of those barriers' mean). Of 11 with no barrier, it gave a saddle in one. ", "Energies are electronic ones, extrapolated to no smearing, with no zero-point, thermal or entropy terms and no spin–orbit coupling. They hold for this slab and coverage, and the slab's size wasn't varied for this case.", "The usual search tries only some starts, at nearby pairs of sites, so for a dissociation it can miss a much easier route, such as an attack from another side or by a farther atom."], "doubts": ["This is one patch of 1.2 nm² of one glass, whose sites differ from each other and from other patches'."], "reacting_bonds": {"mechanism_searched": "One C–F bond parts. The halves were drawn towards open atoms of the surface, but are free to end anywhere, or to part further.", "site_and_mechanism": "with F drawn to Zn and C to O", "bonds_to_break": ["F98–C94"], "pairs_that_the_search_drew_together": ["Zn62–F98", "O82–C94"]}, "outcome": "One saddle was found on the path. The lowest product found with no other bond of the gas parted and none of the gas's atoms under the surface is CH₃ (on 1 O) + F (on 1 Ga and 1 In and 1 Zn). DFT also met a lower product, in which one of the gas's atoms lies under the surface, for a reaction energy of -2.03 eV in r²SCAN+rVV10. At the saddle O82–C94 is 2.06 Å and the angle O82–C94–F98 is 167°, so O82 attacks from behind the bond. ", "values": [{"quantity": "barrier", "definition": "The energy of the saddle less that of the path's start.", "eV": {"r²SCAN+rVV10": 0.85, "HSE06-D3(BJ)": 1.04, "rev-vdW-DF2": 0.85, "RPBE": 1.06, "ωB97M-V": 1.0}, "agreement": "The slab's 4 methods with dispersion span 0.19 eV, or 22% of r²SCAN+rVV10's value.", "zero_point_term_to_add_eV": {"r²SCAN+rVV10": -0.02}}, {"quantity": "saddle's energy from the gas", "definition": "The energy of the saddle less that of the reactants apart. It's negative where the saddle lies below the gas's level.", "eV": {"r²SCAN+rVV10": 0.02, "HSE06-D3(BJ)": 0.29, "rev-vdW-DF2": 0.18, "RPBE": 0.8, "ωB97M-V": 0.17}, "agreement": "The slab's 4 methods with dispersion agree on the sign, and span 0.27 eV.", "zero_point_term_to_add_eV": {"r²SCAN+rVV10": 0.03}}, {"quantity": "reverse barrier", "definition": "The energy of the saddle less that of the path's end.", "eV": {"r²SCAN+rVV10": 1.95, "HSE06-D3(BJ)": 2.17, "rev-vdW-DF2": 1.83, "RPBE": 2.0, "ωB97M-V": 2.18}, "agreement": "The slab's 4 methods with dispersion span 0.35 eV, or 18% of r²SCAN+rVV10's value.", "zero_point_term_to_add_eV": {"r²SCAN+rVV10": -0.03}}, {"quantity": "adsorption energy", "definition": "The energy of the path's start less that of the reactants apart. It's negative where the gas binds, before it reacts. Only places near the reacting sites were searched.", "eV": {"r²SCAN+rVV10": -0.83, "HSE06-D3(BJ)": -0.75, "rev-vdW-DF2": -0.67, "RPBE": -0.26, "ωB97M-V": -0.83}, "agreement": "The slab's 4 methods with dispersion agree on the sign, and span 0.16 eV, or 19% of r²SCAN+rVV10's value. RPBE, without dispersion, has the same sign as r²SCAN+rVV10.", "zero_point_term_to_add_eV": {"r²SCAN+rVV10": 0.04}}, {"quantity": "reaction energy", "definition": "The energy of the path's end less that of the reactants apart. It's negative where the step releases energy. The product is the minimum in which this path ends, and may not be the lowest.", "eV": {"r²SCAN+rVV10": -1.94, "HSE06-D3(BJ)": -1.88, "rev-vdW-DF2": -1.64, "RPBE": -1.2, "ωB97M-V": -2.01}, "agreement": "The slab's 4 methods with dispersion agree on the sign, and span 0.37 eV, or 19% of r²SCAN+rVV10's value. RPBE, without dispersion, has the same sign as r²SCAN+rVV10.", "zero_point_term_to_add_eV": {"r²SCAN+rVV10": 0.05}}, {"quantity": "reaction energy to the lowest product found", "definition": "The energy of the same bond's splitting, to the lowest product of a separate search over sites and conformers, which a learned potential proposed and DFT relaxed. No path to that product is given. This case's series take this value. In it C94 is bonded to H95, H97, H96 and O82; F98 is bonded to Zn73, In31 and Ga84. The lowest product also has In64–O72 formed, which its energy includes. r²SCAN+rVV10 chose that product, and in HSE06-D3(BJ), rev-vdW-DF2, RPBE and ωB97M-V the record's other one is lower.", "eV": {"r²SCAN+rVV10": -1.97, "HSE06-D3(BJ)": -1.71, "rev-vdW-DF2": -1.52, "RPBE": -0.67, "ωB97M-V": -1.93}, "agreement": "The slab's 4 methods with dispersion agree on the sign, and span 0.45 eV, or 23% of r²SCAN+rVV10's value. RPBE, without dispersion, has the same sign as r²SCAN+rVV10."}], "rate_constants": {"about": "log₁₀ of rates in s⁻¹ over one saddle at one site, by harmonic transition-state theory. Each takes its method's energies, and r²SCAN+rVV10's quantum vibrations of the atoms that the zero-point terms cover, with those under 50 cm⁻¹ raised to that. The spread is that of the methods with dispersion. It isn't the whole error, since tunnelling, other paths, anharmonic motion and the other atoms' entropy are left out. None is given where a barrier is too low for the theory, or from a molecule that the method binds by under 3kT. They haven't been checked against measurements, and aren't rates of growth or etching.", "tables": [{"of": "From the gas over the saddle. It's for a free site and an ideal gas at 1 Torr, and holds while adsorbed molecules mostly desorb again. None is given where they would mostly fill the site.", "rates": [{"celsius": 250, "log10_per_second": {"r²SCAN+rVV10": 0.9, "HSE06-D3(BJ)": -1.7, "rev-vdW-DF2": -0.7, "RPBE": -6.7, "ωB97M-V": -0.5}, "spread_in_decades": 2.6}, {"celsius": 600, "log10_per_second": {"r²SCAN+rVV10": 1.4, "HSE06-D3(BJ)": -0.2, "rev-vdW-DF2": 0.4, "RPBE": -3.1, "ωB97M-V": 0.5}, "spread_in_decades": 1.6}]}, {"of": "From the path's start over the saddle. The molecule can desorb instead, so this doesn't rank gases by how readily they react.", "rates": [{"celsius": 25, "log10_per_second": {"r²SCAN+rVV10": -2.4, "HSE06-D3(BJ)": -5.5, "rev-vdW-DF2": -2.4, "RPBE": -6.0, "ωB97M-V": -4.9}, "spread_in_decades": 3.1}, {"celsius": 250, "log10_per_second": {"r²SCAN+rVV10": 3.6, "HSE06-D3(BJ)": 1.8, "rev-vdW-DF2": 3.6, "RPBE": 1.6, "ωB97M-V": 2.2}, "spread_in_decades": 1.8}, {"celsius": 600, "log10_per_second": {"r²SCAN+rVV10": 6.9, "HSE06-D3(BJ)": 5.8, "rev-vdW-DF2": 6.9, "RPBE": null, "ωB97M-V": 6.0}, "spread_in_decades": 1.1}]}, {"of": "Backwards from the path's end over the saddle.", "rates": [{"celsius": 25, "log10_per_second": {"r²SCAN+rVV10": -20.4, "HSE06-D3(BJ)": -24.0, "rev-vdW-DF2": -18.2, "RPBE": -21.1, "ωB97M-V": -24.1}, "spread_in_decades": 5.9}, {"celsius": 250, "log10_per_second": {"r²SCAN+rVV10": -6.3, "HSE06-D3(BJ)": -8.3, "rev-vdW-DF2": -5.1, "RPBE": -6.7, "ωB97M-V": -8.4}, "spread_in_decades": 3.3}, {"celsius": 600, "log10_per_second": {"r²SCAN+rVV10": 1.2, "HSE06-D3(BJ)": 0.0, "rev-vdW-DF2": 2.0, "RPBE": 1.0, "ωB97M-V": -0.1}, "spread_in_decades": 2.1}]}]}, "states": {"about": "All of these are r²SCAN+rVV10's, unless a key names another method. An atom's number is its place in the cell, and a bonded neighbour is any atom within about 1.3 times the sum of the covalent radii, which at a saddle can be a mere contact. Energies count from the surface before the step, with any arriving gas far away. An imaginary wavenumber is from DFT's curvature along a direction that the optimiser's model gave, so its size is a lower limit. Stiff vibrations are the harmonic ones above 1300 cm⁻¹, of the atoms around the reacting bonds alone. A slab's gap and edges are those of the whole thin slab at its k-points, surface states and underside included, so they aren't the material's own. Where a molecule has no bound empty level, its LUMO is a state of its box. The dipole is the whole cell's, and is positive where its positive end is on top.", "in_order": [{"state": "the surface before the step", "is": "a minimum", "bonded_neighbours_Å": {"Zn62": "O74 1.87, O71 1.90, O80 1.94", "O82": "Ga84 1.78, In63 2.00"}, "bader_charges_e": {"Zn62": 1.28, "O82": -1.18}, "gap_eV": {"r²SCAN+rVV10": 1.96, "HSE06-D3(BJ)": 3.04}, "band_edges_from_the_vacuum_eV": {"r²SCAN+rVV10": {"highest_filled": -7.24, "lowest_empty": -5.28}, "HSE06-D3(BJ)": {"highest_filled": -8.02, "lowest_empty": -4.99}}, "dipole_e_Å": -1.18}, {"state": "the arriving gas", "is": "a molecule of CH₃F", "lengths_Å": {"F98–C94": 1.39}, "stiff_vibrations_per_cm": [1481, 1491, 1491, 3025, 3110, 3112], "bonded_neighbours_Å": {"C94": "H96 1.09, H97 1.09, H95 1.09, F98 1.39", "F98": "C94 1.39"}, "bader_charges_e": {"C94": 0.62, "F98": -0.67}, "homo_lumo_gap_eV": {"r²SCAN+rVV10": 8.36, "HSE06-D3(BJ)": 9.09}}, {"state": "the path's start", "is": "a minimum", "energy_eV": -0.83, "lengths_Å": {"F98–C94": 1.44, "Zn62–F98": 2.12, "O82–C94": 3.37}, "stiff_vibrations_per_cm": [1472, 1478, 1501, 3032, 3146, 3169], "bonded_neighbours_Å": {"Zn62": "O74 1.89, O71 1.92, O80 1.97, F98 2.12", "O82": "Ga84 1.78, In63 2.01", "C94": "H96 1.09, H97 1.09, H95 1.09, F98 1.44", "F98": "C94 1.44, Zn62 2.12"}, "bader_charges_e": {"Zn62": 1.33, "O82": -1.21, "C94": 0.46, "F98": -0.68, "sum over the atoms from the gas": 0.02}, "gap_eV": {"r²SCAN+rVV10": 2.06, "HSE06-D3(BJ)": 3.18}, "dipole_e_Å": -0.79}, {"state": "the saddle", "is": "a saddle", "energy_eV": 0.02, "lengths_Å": {"F98–C94": 1.89, "Zn62–F98": 1.94, "O82–C94": 2.06}, "imaginary_wavenumber_per_cm": 481, "stiff_vibrations_per_cm": [1309, 1395, 1411, 3142, 3329, 3376], "bonded_neighbours_Å": {"Zn62": "O74 1.92, O71 1.95, O80 2.05, F98 1.94", "O82": "Ga84 1.82, In63 2.06", "C94": "H95 1.07, H97 1.07, H96 1.08", "F98": "Zn62 1.94"}, "bader_charges_e": {"Zn62": 1.36, "O82": -1.15, "C94": 0.24, "F98": -0.67, "sum over the atoms from the gas": -0.1}, "gap_eV": {"r²SCAN+rVV10": 2.05, "HSE06-D3(BJ)": 3.18}, "dipole_e_Å": -1.02}, {"state": "the path's end", "is": "a minimum", "energy_eV": -1.94, "lengths_Å": {"F98–C94": 4.34, "Zn62–F98": 1.96, "O82–C94": 1.44}, "stiff_vibrations_per_cm": [1468, 1488, 1501, 3027, 3109, 3117], "bonded_neighbours_Å": {"Zn62": "O74 1.93, O71 1.98, O80 2.03, F98 1.96", "O82": "C94 1.44, Ga84 1.88, In63 2.12", "C94": "H96 1.09, H97 1.09, H95 1.09, O82 1.44", "F98": "Zn62 1.96, Zn73 2.03"}, "bader_charges_e": {"Zn62": 1.36, "O82": -1.22, "C94": 0.51, "F98": -0.77, "sum over the atoms from the gas": -0.17}, "gap_eV": {"r²SCAN+rVV10": 1.76, "HSE06-D3(BJ)": 2.92}, "dipole_e_Å": -0.84, "other_bonds_since_the_reactants": "Zn73–F98 formed"}]}, "structures": {"about": "Positions in Å of the reacting groups and the atoms that hold them, with the vacuum along +z. The minima and saddles are r²SCAN+rVV10's. The slab is periodic in its plane, so two bonded atoms may be printed a cell apart.", "the path's start": "Zn62 9.04 0.10 15.55; In63 12.78 3.08 16.20; O71 7.15 -0.12 15.24; Zn73 11.32 -2.71 15.82; O74 9.36 1.95 15.35; O80 10.36 -1.18 14.85; O82 11.28 3.80 17.33; Ga84 10.73 5.03 16.16; C94 9.60 1.09 18.41; H95 10.10 1.90 17.88; H96 10.09 0.81 19.33; H97 8.54 1.29 18.56; F98 9.67 -0.08 17.57", "the saddle": "Zn62 8.98 0.04 15.81; In63 12.86 3.09 16.11; O71 7.11 -0.20 15.30; Zn73 11.26 -2.71 15.84; O74 9.22 1.83 15.16; O80 10.32 -1.19 14.88; O82 11.31 3.71 17.32; Ga84 10.72 4.98 16.16; C94 10.37 1.92 17.71; H95 10.82 1.64 16.78; H96 10.88 1.77 18.64; H97 9.41 2.41 17.71; F98 9.59 0.21 17.64", "the path's end": "Zn62 9.10 0.04 15.80; In63 12.85 3.04 16.02; O71 7.20 -0.14 15.28; Zn73 11.10 -2.30 16.23; O74 9.35 1.92 15.40; O80 10.38 -1.12 14.73; O82 11.38 3.95 17.26; Ga84 10.75 5.18 15.99; C94 10.54 3.31 18.24; H95 9.98 2.50 17.78; H96 11.18 2.91 19.04; H97 9.86 4.04 18.66; F98 10.04 -0.89 17.24"}, "run_times": ["search for the step's paths with the learned potential PET-MAD and D3(BJ) (98 atoms): 1,139 s on 16 vCPUs (AMD EPYC).", "starts for a second search with the learned potential PET-MAD and D3(BJ) (98 atoms): 168 s on 8 vCPUs (Intel Xeon).", "searches for saddles and their ends with a learned potential, and not DFT (98 atoms): 36 s on one shared H100.", "single points on a second search's paths with the learned potential PET-MAD and D3(BJ) (98 atoms): 53 s on 4 vCPUs (Intel Xeon).", "r²SCAN+rVV10 relaxation, with the learned potential PET-MAD choosing the steps, 16 runs (93 to 98 atoms): 47 to 201 s each on 16 vCPUs (AMD EPYC, AMD EPYC 9755, Intel Xeon, Intel Xeon 6975P-C).", "r²SCAN+rVV10 single point, with a search for lower electronic states, 22 runs (93 to 98 atoms): 50 to 162 s each on 16 vCPUs (AMD EPYC, AMD EPYC 9755, Intel Xeon, Intel Xeon 6975P-C).", "r²SCAN+rVV10 relaxation of a molecule in the DFT code, with the learned potential PET-MAD choosing the steps (5 atoms): 12 s on 8 vCPUs (AMD EPYC).", "r²SCAN+rVV10 single point of a molecule in the DFT code, with a search for lower electronic states (5 atoms): 22 s on 8 vCPUs (AMD EPYC).", "r²SCAN+rVV10 search for saddles and their ends in the DFT code, with the learned potential PET-MAD choosing the steps (98 atoms): 1,028 s on 16 vCPUs (AMD EPYC).", "rev-vdW-DF2 single point, with a search for lower electronic states, 2 runs (93 to 98 atoms): 32 to 80 s each on 16 vCPUs (AMD EPYC, AMD EPYC 9755).", "RPBE single point, with a search for lower electronic states, 2 runs (93 to 98 atoms): 49 to 58 s each on 16 vCPUs (AMD EPYC 9755, Intel Xeon).", "HSE06-D3(BJ) single point, with a search for lower electronic states (98 atoms): 18 s on one H100.", "ωB97M-V single point, with a search for lower electronic states (98 atoms): 26 s on one H100.", "rev-vdW-DF2 single point of a molecule in the DFT code, with a search for lower electronic states (5 atoms): 15 s on 8 vCPUs (AMD EPYC).", "RPBE single point of a molecule in the DFT code, with a search for lower electronic states (5 atoms): 9 s on 8 vCPUs (AMD EPYC).", "HSE06-D3(BJ) single point of a molecule in the DFT code, with a search for lower electronic states (5 atoms): 16 s on 8 vCPUs (AMD EPYC).", "ωB97M-V single point of a molecule in the DFT code, with a search for lower electronic states (5 atoms): 39 s on 8 vCPUs (AMD EPYC).", "HSE06-D3(BJ) single point, with a search for lower electronic states (93 atoms): 13 s on one H200.", "ωB97M-V single point, with a search for lower electronic states (93 atoms): 21 s on one H200.", "rev-vdW-DF2 single points on 3 structures in the DFT code, with a search for lower electronic states, 2 runs (98 atoms): 166 to 299 s each on 16 vCPUs (Intel Xeon, Intel Xeon 6975P-C).", "RPBE single points on 3 structures in the DFT code, with a search for lower electronic states, 2 runs (98 atoms): 142 to 249 s each on 16 vCPUs (Intel Xeon, Intel Xeon 6975P-C).", "HSE06-D3(BJ) single points on 3 structures in the DFT code, with a search for lower electronic states (98 atoms): 684 s on 16 vCPUs (AMD EPYC).", "ωB97M-V single points on 3 structures in the DFT code, with a search for lower electronic states (98 atoms): 4,366 s on 16 vCPUs (AMD EPYC 9755).", "r²SCAN+rVV10 force constants by finite differences in the DFT code, 8 runs (93 to 98 atoms): 547 to 2,552 s each on 16 vCPUs (AMD EPYC 9755, Intel Xeon 6975P-C).", "r²SCAN+rVV10 force constants by finite differences in the DFT code (5 atoms): 70 s on 8 vCPUs (AMD EPYC).", "r²SCAN+rVV10 search for a saddle and its ends in the DFT code, with the learned potential PET-MAD choosing the steps (98 atoms): 696 s on 16 vCPUs (AMD EPYC 9755).", "HSE06-D3(BJ) single points on 3 structures in the DFT code, with a search for lower electronic states (98 atoms): 48 s on one H100.", "ωB97M-V single points on 3 structures in the DFT code, with a search for lower electronic states (98 atoms): 93 s on one H100."]}